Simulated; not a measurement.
{"material": "amorphous Ga₀.₆Al₀.₄O₁.₅ on GaN", "family": "amorphous insulators on GaN and silicon carbide", "design": {"channel": "GaN", "host": "Ga", "guest": "Al", "share": 0.4, "nitrogen": 0}, "what": "one periodic stack of amorphous Ga₀.₆Al₀.₄O₁.₅ and GaN(0001), with two interfaces", "formula": "Al21Ga151H18N120O87", "method": "Quenched from the melt with the learned potential PET-MAD, and partly relaxed in r²SCAN with the channel's inner planes held. The barriers use this stack's line-up, HSE06 edges for the channel, and dielectric-dependent PBE0 edges for the vibrating glass. The channel is two mirrored halves, whose backs are capped with hydrogen and face each other across a gap.", "check_against_measurements": {"summary": "Barriers for holes were compared with 18 photoemission values from three groups, mostly of simple oxides on GaN. A change of insulator within one group's values was 0.63 eV off, against 1.03 eV for predicting no change, but among the metal oxides alone it was hardly better than predicting no change. Barriers for electrons failed the same check (1.6 eV off, no better than no change), and oxynitrides, the interface's own dipole and the other properties are unchecked.", "properties": {"barrier for holes": {"bar": "missed, with an error in a change of 0.63 eV, where 0.5 was allowed and predicting no change gives 1.03", "least_change_taken_as_resolved": "0.65 eV"}}, "failed": {"barrier for electrons": "an error in a change of 1.63 eV, against a bar of 0.50 and 1.60 for predicting no change"}}, "known_limit": "Against 12 measured cases on GaN and SiC, ten of this method's conduction edges were within about 0.8 eV, as often high as low. MgO's was about 3 eV too low, and that of an oxide of Al and Ti 1.5 eV too high. So a change in the barrier for electrons between insulators was no better than predicting none.", "caveats": ["By our own rule, a cell is partly crystallised if its cations' strongest Bragg peak is over half a perfect crystal's. Glassy ones have 0.15 to 0.4 of it, and some lie between.", "The hybrid's gaps of these glasses can miss those of real films by about 2 eV either way. Silica's is 9.9 eV against a measured 8.9 (Afanas'ev and Stesmans, 2000), and MgO's barriers on GaN are 2.3 eV for holes and 0.1 for electrons, against a measured 1.2 and 2.8 (Supardan and colleagues, 2019)."], "against_photoemission": "This very pair wasn't compared. In the check's Ga₂O₃ on GaN, the insulator's conduction edge over the channel's valence edge is 0.38 eV below one group's measured value, and the barrier for holes is within 0.1 eV of one group's measured value. This design may miss by another amount.", "quench_ps": 13.8, "partly_crystallised": false, "strongest_bragg_peak_of_the_cations": 0.232, "barriers_ev": {"electrons": 0.722, "holes": 1.508}, "r2scan_gap_at_one_k_point_ev": 2.408, "largest_force_left_ev_angstrom": 0.136, "structure_from_learned_potential": {"lattice_angstrom": [[9.567, 5.524, 0.0], [-9.567, 5.524, 0.0], [0.0, 0.0, 45.77]], "sites_fractional": [["Ga", 0.0042, 0.4977, 0.6148], ["Ga", 0.1651, 0.8306, 0.6127], ["Ga", 0.9968, 0.9993, 0.6151], ["Ga", 0.1633, 0.3299, 0.6103], ["Ga", 0.3342, 0.6693, 0.6128], ["Ga", 0.3397, 0.1724, 0.6133], ["Ga", 0.4954, 0.4981, 0.6107], ["Ga", 0.6644, 0.8279, 0.6129], ["Ga", 0.5064, 0.0029, 0.6134], ["Ga", 0.667, 0.3293, 0.6142], ["Ga", 0.8297, 0.6633, 0.612], ["Ga", 0.8344, 0.1665, 0.6129], ["N", 0.1654, 0.665, 0.599], ["N", 0.3349, 0.0001, 0.601], ["N", 0.1657, 0.1609, 0.5993], ["N", 0.3295, 0.501, 0.5981], ["N", 0.501, 0.8338, 0.5986], ["N", 0.5056, 0.3364, 0.5978], ["N", 0.6648, 0.6635, 0.598], ["N", 0.8317, 0.9975, 0.5999], ["N", 0.6698, 0.1668, 0.5982], ["N", 0.8365, 0.498, 0.6008], ["N", 0.9986, 0.8338, 0.5998], ["N", 0.9982, 0.3326, 0.5982], ["Ga", 0.1662, 0.6659, 0.5565], ["Ga", 0.334, 0.0003, 0.5571], ["Ga", 0.1663, 0.1649, 0.5565], ["Ga", 0.3329, 0.5007, 0.5558], ["Ga", 0.5002, 0.8335, 0.5563], ["Ga", 0.5014, 0.3337, 0.5559], ["Ga", 0.6664, 0.6665, 0.5558], ["Ga", 0.8334, 0.9998, 0.5568], ["Ga", 0.6672, 0.1668, 0.5562], ["Ga", 0.8339, 0.4991, 0.5572], ["Ga", 0.9999, 0.834, 0.5567], ["Ga", 0.9992, 0.3335, 0.556], ["N", 0.0, 0.5, 0.5423], ["N", 0.1667, 0.8333, 0.5423], ["N", 0.0, 0.0, 0.5423], ["N", 0.1667, 0.3333, 0.5423], ["N", 0.3333, 0.6667, 0.5423], ["N", 0.3333, 0.1667, 0.5423], ["N", 0.5, 0.5, 0.5423], ["N", 0.6667, 0.8333, 0.5423], ["N", 0.5, 0.0, 0.5423], ["N", 0.6667, 0.3333, 0.5423], ["N", 0.8333, 0.6667, 0.5423], ["N", 0.8333, 0.1667, 0.5423], ["Ga", 0.0, 0.5, 0.4995], ["Ga", 0.1667, 0.8333, 0.4995], ["Ga", 0.0, 0.0, 0.4995], ["Ga", 0.1667, 0.3333, 0.4995], ["Ga", 0.3333, 0.6667, 0.4995], ["Ga", 0.3333, 0.1667, 0.4995], ["Ga", 0.5, 0.5, 0.4995], ["Ga", 0.6667, 0.8333, 0.4995], ["Ga", 0.5, 0.0, 0.4995], ["Ga", 0.6667, 0.3333, 0.4995], ["Ga", 0.8333, 0.6667, 0.4995], ["Ga", 0.8333, 0.1667, 0.4995], ["N", 0.1667, 0.6667, 0.4855], ["N", 0.3333, 1.0, 0.4855], ["N", 0.1667, 0.1667, 0.4855], ["N", 0.3333, 0.5, 0.4855], ["N", 0.5, 0.8333, 0.4855], ["N", 0.5, 0.3333, 0.4855], ["N", 0.6667, 0.6667, 0.4855], ["N", 0.8333, 1.0, 0.4855], ["N", 0.6667, 0.1667, 0.4855], ["N", 0.8333, 0.5, 0.4855], ["N", 0.0, 0.8333, 0.4855], ["N", 1.0, 0.3333, 0.4855], ["Ga", 0.1667, 0.6667, 0.4428], ["Ga", 0.3333, 1.0, 0.4428], ["Ga", 0.1667, 0.1667, 0.4428], ["Ga", 0.3333, 0.5, 0.4428], ["Ga", 0.5, 0.8333, 0.4428], ["Ga", 0.5, 0.3333, 0.4428], ["Ga", 0.6667, 0.6667, 0.4428], ["Ga", 0.8333, 1.0, 0.4428], ["Ga", 0.6667, 0.1667, 0.4428], ["Ga", 0.8333, 0.5, 0.4428], ["Ga", 0.0, 0.8333, 0.4428], ["Ga", 1.0, 0.3333, 0.4428], ["N", 0.0, 0.5, 0.4288], ["N", 0.1667, 0.8333, 0.4288], ["N", 0.0, 0.0, 0.4288], ["N", 0.1667, 0.3333, 0.4288], ["N", 0.3333, 0.6667, 0.4288], ["N", 0.3333, 0.1667, 0.4288], ["N", 0.5, 0.5, 0.4288], ["N", 0.6667, 0.8333, 0.4288], ["N", 0.5, 0.0, 0.4288], ["N", 0.6667, 0.3333, 0.4288], ["N", 0.8333, 0.6667, 0.4288], ["N", 0.8333, 0.1667, 0.4288], ["Ga", 0.0, 0.5, 0.386], ["Ga", 0.1667, 0.8333, 0.386], ["Ga", 0.0, 0.0, 0.386], ["Ga", 0.1667, 0.3333, 0.386], ["Ga", 0.3333, 0.6667, 0.386], ["Ga", 0.3333, 0.1667, 0.386], ["Ga", 0.5, 0.5, 0.386], ["Ga", 0.6667, 0.8333, 0.386], ["Ga", 0.5, 0.0, 0.386], ["Ga", 0.6667, 0.3333, 0.386], ["Ga", 0.8333, 0.6667, 0.386], ["Ga", 0.8333, 0.1667, 0.386], ["N", 0.1667, 0.6667, 0.3721], ["N", 0.3333, 1.0, 0.3721], ["N", 0.1667, 0.1667, 0.3721], ["N", 0.3333, 0.5, 0.3721], ["N", 0.5, 0.8333, 0.3721], ["N", 0.5, 0.3333, 0.3721], ["N", 0.6667, 0.6667, 0.3721], ["N", 0.8333, 1.0, 0.3721], ["N", 0.6667, 0.1667, 0.3721], ["N", 0.8333, 0.5, 0.3721], ["N", 0.0, 0.8333, 0.3721], ["N", 1.0, 0.3333, 0.3721], ["H", 0.3333, 1.0, 0.3498], ["H", 0.1667, 0.1667, 0.3498], ["H", 0.3333, 0.5, 0.3498], ["H", 0.5, 0.8333, 0.3498], ["H", 0.6667, 0.6667, 0.3498], ["H", 0.6667, 0.1667, 0.3498], ["H", 0.8333, 0.5, 0.3498], ["H", 0.0, 0.8333, 0.3498], ["H", 1.0, 0.3333, 0.3498], ["Ga", 0.0001, 0.493, 0.9989], ["Ga", 0.1675, 0.826, 0.0005], ["Ga", 0.9995, 0.0011, 0.0026], ["Ga", 0.1688, 0.331, 0.0006], ["Ga", 0.3319, 0.6575, 0.0002], ["Ga", 0.3363, 0.1678, 0.9998], ["Ga", 0.5034, 0.4965, 0.0002], ["Ga", 0.666, 0.8323, 0.0023], ["Ga", 0.4965, 0.9941, 0.9981], ["Ga", 0.6658, 0.3276, 0.9978], ["Ga", 0.8364, 0.6679, 0.0002], ["Ga", 0.8343, 0.163, 0.0017], ["N", 0.1658, 0.6593, 0.0145], ["N", 0.3319, 0.9978, 0.013], ["N", 0.1697, 0.1649, 0.0147], ["N", 0.3379, 0.4963, 0.0144], ["N", 0.4965, 0.8286, 0.0137], ["N", 0.503, 0.331, 0.0142], ["N", 0.6683, 0.6651, 0.0141], ["N", 0.8314, 0.9967, 0.016], ["N", 0.6637, 0.1609, 0.0132], ["N", 0.8329, 0.4975, 0.0122], ["N", 0.0032, 0.8335, 0.0139], ["N", 0.0011, 0.3283, 0.0149], ["Ga", 0.1663, 0.6651, 0.0567], ["Ga", 0.3333, 0.0, 0.0561], ["Ga", 0.1679, 0.1671, 0.057], ["Ga", 0.3342, 0.4997, 0.0568], ["Ga", 0.4991, 0.833, 0.0565], ["Ga", 0.5008, 0.3332, 0.0565], ["Ga", 0.6668, 0.6661, 0.0568], ["Ga", 0.8331, 1.0, 0.0578], ["Ga", 0.6657, 0.1659, 0.0561], ["Ga", 0.8332, 0.4991, 0.0558], ["Ga", 0.0007, 0.8332, 0.0568], ["Ga", 0.0005, 0.333, 0.0569], ["N", 0.0, 0.5, 0.0707], ["N", 0.1667, 0.8333, 0.0707], ["N", 0.0, 0.0, 0.0707], ["N", 0.1667, 0.3333, 0.0707], ["N", 0.3333, 0.6667, 0.0707], ["N", 0.3333, 0.1667, 0.0707], ["N", 0.5, 0.5, 0.0707], ["N", 0.6667, 0.8333, 0.0707], ["N", 0.5, 0.0, 0.0707], ["N", 0.6667, 0.3333, 0.0707], ["N", 0.8333, 0.6667, 0.0707], ["N", 0.8333, 0.1667, 0.0707], ["Ga", 0.0, 0.5, 0.1135], ["Ga", 0.1667, 0.8333, 0.1135], ["Ga", 0.0, 0.0, 0.1135], ["Ga", 0.1667, 0.3333, 0.1135], ["Ga", 0.3333, 0.6667, 0.1135], ["Ga", 0.3333, 0.1667, 0.1135], ["Ga", 0.5, 0.5, 0.1135], ["Ga", 0.6667, 0.8333, 0.1135], ["Ga", 0.5, 0.0, 0.1135], ["Ga", 0.6667, 0.3333, 0.1135], ["Ga", 0.8333, 0.6667, 0.1135], ["Ga", 0.8333, 0.1667, 0.1135], ["N", 0.1667, 0.6667, 0.1275], ["N", 0.3333, 1.0, 0.1275], ["N", 0.1667, 0.1667, 0.1275], ["N", 0.3333, 0.5, 0.1275], ["N", 0.5, 0.8333, 0.1275], ["N", 0.5, 0.3333, 0.1275], ["N", 0.6667, 0.6667, 0.1275], ["N", 0.8333, 1.0, 0.1275], ["N", 0.6667, 0.1667, 0.1275], ["N", 0.8333, 0.5, 0.1275], ["N", 0.0, 0.8333, 0.1275], ["N", 1.0, 0.3333, 0.1275], ["Ga", 0.1667, 0.6667, 0.1702], ["Ga", 0.3333, 1.0, 0.1702], ["Ga", 0.1667, 0.1667, 0.1702], ["Ga", 0.3333, 0.5, 0.1702], ["Ga", 0.5, 0.8333, 0.1702], ["Ga", 0.5, 0.3333, 0.1702], ["Ga", 0.6667, 0.6667, 0.1702], ["Ga", 0.8333, 1.0, 0.1702], ["Ga", 0.6667, 0.1667, 0.1702], ["Ga", 0.8333, 0.5, 0.1702], ["Ga", 0.0, 0.8333, 0.1702], ["Ga", 1.0, 0.3333, 0.1702], ["N", 0.0, 0.5, 0.1842], ["N", 0.1667, 0.8333, 0.1842], ["N", 0.0, 0.0, 0.1842], ["N", 0.1667, 0.3333, 0.1842], ["N", 0.3333, 0.6667, 0.1842], ["N", 0.3333, 0.1667, 0.1842], ["N", 0.5, 0.5, 0.1842], ["N", 0.6667, 0.8333, 0.1842], ["N", 0.5, 0.0, 0.1842], ["N", 0.6667, 0.3333, 0.1842], ["N", 0.8333, 0.6667, 0.1842], ["N", 0.8333, 0.1667, 0.1842], ["Ga", 0.0, 0.5, 0.227], ["Ga", 0.1667, 0.8333, 0.227], ["Ga", 0.0, 0.0, 0.227], ["Ga", 0.1667, 0.3333, 0.227], ["Ga", 0.3333, 0.6667, 0.227], ["Ga", 0.3333, 0.1667, 0.227], ["Ga", 0.5, 0.5, 0.227], ["Ga", 0.6667, 0.8333, 0.227], ["Ga", 0.5, 0.0, 0.227], ["Ga", 0.6667, 0.3333, 0.227], ["Ga", 0.8333, 0.6667, 0.227], ["Ga", 0.8333, 0.1667, 0.227], ["N", 0.1667, 0.6667, 0.241], ["N", 0.3333, 1.0, 0.241], ["N", 0.1667, 0.1667, 0.241], ["N", 0.3333, 0.5, 0.241], ["N", 0.5, 0.8333, 0.241], ["N", 0.5, 0.3333, 0.241], ["N", 0.6667, 0.6667, 0.241], ["N", 0.8333, 1.0, 0.241], ["N", 0.6667, 0.1667, 0.241], ["N", 0.8333, 0.5, 0.241], ["N", 0.0, 0.8333, 0.241], ["N", 1.0, 0.3333, 0.241], ["H", 0.3333, 1.0, 0.2632], ["H", 0.1667, 0.1667, 0.2632], ["H", 0.3333, 0.5, 0.2632], ["H", 0.5, 0.8333, 0.2632], ["H", 0.6667, 0.6667, 0.2632], ["H", 0.6667, 0.1667, 0.2632], ["H", 0.8333, 0.5, 0.2632], ["H", 0.0, 0.8333, 0.2632], ["H", 1.0, 0.3333, 0.2632], ["Ga", 0.6801, 0.6839, 0.9442], ["Al", 0.3191, 0.3569, 0.6673], ["O", 0.6675, 0.1389, 0.7528], ["Ga", 0.1685, 0.6682, 0.6722], ["O", 0.4375, 0.5291, 0.7452], ["O", 0.859, 0.1844, 0.6534], ["Al", 0.2426, 0.2132, 0.8267], ["Ga", 0.5174, 0.1607, 0.7398], ["O", 0.0399, 0.3212, 0.9177], ["O", 0.5489, 0.5042, 0.9597], ["O", 0.6019, 0.8471, 0.8638], ["O", 0.4636, 0.7929, 0.7091], ["O", 0.3396, 0.7487, 0.7664], ["Ga", 0.9773, 0.811, 0.6696], ["Ga", 0.2206, 0.0433, 0.8961], ["O", 0.159, 0.603, 0.9163], ["Al", 0.6966, 0.1684, 0.6758], ["Ga", 0.2851, 0.7603, 0.9401], ["O", 0.82, 0.139, 0.9613], ["O", 0.7923, 0.6989, 0.8615], ["O", 0.6235, 0.6787, 0.7069], ["Al", 0.4947, 0.2325, 0.8784], ["Ga", 0.0949, 0.8622, 0.7895], ["O", 0.6358, 0.7896, 0.6526], ["O", 0.9944, 0.4511, 0.9604], ["O", 0.377, 0.3397, 0.8025], ["O", 0.7788, 0.6474, 0.7486], ["O", 0.6139, 0.6635, 0.9076], ["O", 0.3009, 0.4611, 0.9057], ["O", 0.1712, 0.1794, 0.9029], ["O", 0.9191, 0.2127, 0.7633], ["O", 0.1302, 0.9017, 0.8685], ["Ga", 0.1927, 0.268, 0.7171], ["O", 0.3466, 0.2807, 0.6998], ["Al", 0.999, 0.5602, 0.9015], ["O", 0.0795, 0.5063, 0.8061], ["Al", 0.0173, 0.3261, 0.6737], ["O", 0.3381, 0.7152, 0.6526], ["O", 0.8447, 0.9246, 0.9123], ["O", 0.1565, 0.3148, 0.6499], ["Ga", 0.1406, 0.6361, 0.8363], ["O", 0.857, 0.4198, 0.7672], ["Al", 0.017, 0.8001, 0.9404], ["O", 0.2952, 0.6423, 0.8542], ["Ga", 0.6613, 0.8524, 0.7201], ["O", 0.1235, 0.7922, 0.6527], ["O", 0.1934, 0.036, 0.8114], ["Ga", 0.8758, 0.2972, 0.9377], ["Al", 0.8229, 0.8526, 0.8128], ["O", 0.0038, 0.6033, 0.8627], ["O", 0.031, 0.9406, 0.7605], ["O", 0.3101, 0.6269, 0.9602], ["O", 0.8117, 0.6691, 0.6525], ["O", 0.1824, 0.485, 0.7543], ["Ga", 0.0273, 0.1073, 0.773], ["O", 0.705, 0.1193, 0.9125], ["O", 0.8588, 0.9192, 0.7158], ["Al", 0.3428, 0.5179, 0.8398], ["Al", 0.5114, 0.3352, 0.9435], ["Al", 0.4723, 0.5051, 0.8954], ["O", 0.5515, 0.0122, 0.6527], ["O", 0.3733, 0.2307, 0.6512], ["Al", 0.1349, 0.3069, 0.8873], ["O", 0.9921, 0.038, 0.9633], ["O", 0.8511, 0.3944, 0.9054], ["Ga", 0.7413, 0.8335, 0.8804], ["Ga", 0.3068, 0.4263, 0.7743], ["O", 0.3395, 0.1694, 0.8565], ["Ga", 0.5817, 0.0932, 0.8264], ["Al", 0.9194, 0.8157, 0.7332], ["Ga", 0.6545, 0.5943, 0.8328], ["O", 0.6374, 0.3001, 0.958], ["O", 0.4279, 0.9658, 0.8511], ["O", 0.5086, 0.1735, 0.804], ["Al", 0.8854, 0.0313, 0.6847], ["O", 0.8498, 0.9928, 0.7905], ["Ga", 0.5174, 0.8457, 0.6692], ["O", 0.1398, 0.7726, 0.961], ["Al", 0.9659, 0.7426, 0.8704], ["Ga", 0.3448, 0.8441, 0.7316], ["Ga", 0.9183, 0.1257, 0.8337], ["Ga", 0.2724, 0.9716, 0.8383], ["Al", 0.1604, 0.6152, 0.7726], ["O", 0.7107, 0.006, 0.6926], ["O", 0.2062, 0.6786, 0.7117], ["O", 0.6871, 0.8412, 0.9617], ["O", 0.3674, 0.576, 0.8031], ["Ga", 0.4318, 0.8173, 0.8703], ["O", 0.0042, 0.7808, 0.706], ["O", 0.47, 0.5043, 0.6508], ["O", 0.5616, 0.1759, 0.7004], ["O", 0.6457, 0.726, 0.8092], ["O", 0.5145, 0.3703, 0.904], ["Ga", 0.5042, 0.7635, 0.7891], ["O", 0.6535, 0.2896, 0.6532], ["O", 0.852, 0.7129, 0.9597], ["Al", 0.5299, 0.3294, 0.792], ["O", 0.5494, 0.3391, 0.7532], ["O", 0.6393, 0.2299, 0.8606], ["Ga", 0.8487, 0.5877, 0.7787], ["O", 0.3453, 0.2099, 0.9595], ["O", 0.4947, 0.5267, 0.8561], ["O", 0.4474, 0.948, 0.9592], ["O", 0.1927, 0.8003, 0.8172], ["O", 0.1901, 0.3344, 0.9609], ["O", 0.9488, 0.2371, 0.8665], ["O", 0.9653, 0.9694, 0.6567], ["O", 0.86, 0.3063, 0.6985], ["Ga", 0.8335, 0.285, 0.7371], ["O", 0.1382, 0.9715, 0.9314], ["Ga", 0.7907, 0.2396, 0.8807], ["Al", 0.1878, 0.4698, 0.9366], ["O", 0.7993, 0.1884, 0.8157], ["O", 0.1927, 0.2443, 0.756], ["Ga", 0.3163, 0.5834, 0.7229], ["O", 0.0451, 0.4924, 0.6556], ["O", 0.9109, 0.7558, 0.8063], ["O", 0.8704, 0.9496, 0.8463], ["O", 0.2391, 0.4408, 0.6958], ["O", 0.0225, 0.1922, 0.698], ["O", 0.6148, 0.4561, 0.6932], ["Ga", 0.163, 0.1612, 0.944], ["Al", 0.7192, 0.0381, 0.7769], ["Al", 0.5161, 0.2819, 0.6785], ["O", 0.404, 0.8485, 0.9084], ["O", 0.6834, 0.4834, 0.8063], ["Ga", 0.9266, 0.3393, 0.7932], ["O", 0.9633, 0.6985, 0.9085], ["O", 0.225, 0.3444, 0.8518], ["O", 0.4163, 0.1046, 0.9062], ["Al", 0.8303, 0.9952, 0.9448], ["O", 0.0511, 0.6924, 0.7687], ["O", 0.0809, 0.1967, 0.8105], ["Ga", 0.6393, 0.6188, 0.6708], ["Ga", 0.5956, 0.5166, 0.7304], ["Ga", 0.5199, 0.0299, 0.9234], ["O", 0.3508, 0.0007, 0.7419], ["O", 0.5818, 0.9506, 0.8042], ["O", 0.6305, 0.8684, 0.7582]]}, "structure_after_r2scan": {"lattice_angstrom": [[9.567, 5.524, 0.0], [-9.567, 5.524, 0.0], [0.0, 0.0, 45.77]], "sites_fractional": [["Ga", 0.0043, 0.4991, 0.6147], ["Ga", 0.1646, 0.8317, 0.6127], ["Ga", 0.9966, 0.0003, 0.6151], ["Ga", 0.1635, 0.3314, 0.6104], ["Ga", 0.334, 0.6709, 0.613], ["Ga", 0.3392, 0.1738, 0.6135], ["Ga", 0.4955, 0.4995, 0.6108], ["Ga", 0.664, 0.8293, 0.6128], ["Ga", 0.5064, 0.0043, 0.6134], ["Ga", 0.6666, 0.3304, 0.6141], ["Ga", 0.8293, 0.6644, 0.6123], ["Ga", 0.8343, 0.168, 0.6129], ["N", 0.1656, 0.6665, 0.599], ["N", 0.3347, 0.0014, 0.6011], ["N", 0.1655, 0.1622, 0.5993], ["N", 0.3298, 0.5025, 0.5982], ["N", 0.5006, 0.835, 0.5986], ["N", 0.5052, 0.3376, 0.5979], ["N", 0.6647, 0.6648, 0.598], ["N", 0.8318, 0.9989, 0.5999], ["N", 0.6696, 0.1679, 0.5982], ["N", 0.8363, 0.4993, 0.6008], ["N", 0.998, 0.8346, 0.5998], ["N", 0.9984, 0.3338, 0.5982], ["Ga", 0.1662, 0.6659, 0.5565], ["Ga", 0.334, 0.0003, 0.5572], ["Ga", 0.1663, 0.165, 0.5566], ["Ga", 0.3329, 0.5009, 0.5559], ["Ga", 0.5002, 0.8337, 0.5564], ["Ga", 0.5014, 0.3339, 0.556], ["Ga", 0.6664, 0.6666, 0.5559], ["Ga", 0.8333, 0.9999, 0.5569], ["Ga", 0.6672, 0.1669, 0.5563], ["Ga", 0.8338, 0.4991, 0.5573], ["Ga", 0.9998, 0.8341, 0.5568], ["Ga", 0.9992, 0.3337, 0.5561], ["N", 0.0, 0.5, 0.5423], ["N", 0.1667, 0.8333, 0.5423], ["N", 0.0, 0.0, 0.5423], ["N", 0.1667, 0.3333, 0.5423], ["N", 0.3333, 0.6667, 0.5423], ["N", 0.3333, 0.1667, 0.5423], ["N", 0.5, 0.5, 0.5423], ["N", 0.6667, 0.8333, 0.5423], ["N", 0.5, 0.0, 0.5423], ["N", 0.6667, 0.3333, 0.5423], ["N", 0.8333, 0.6667, 0.5423], ["N", 0.8333, 0.1667, 0.5423], ["Ga", 0.0, 0.5, 0.4995], ["Ga", 0.1667, 0.8333, 0.4995], ["Ga", 0.0, 0.0, 0.4995], ["Ga", 0.1667, 0.3333, 0.4995], ["Ga", 0.3333, 0.6667, 0.4995], ["Ga", 0.3333, 0.1667, 0.4995], ["Ga", 0.5, 0.5, 0.4995], ["Ga", 0.6667, 0.8333, 0.4995], ["Ga", 0.5, 0.0, 0.4995], ["Ga", 0.6667, 0.3333, 0.4995], ["Ga", 0.8333, 0.6667, 0.4995], ["Ga", 0.8333, 0.1667, 0.4995], ["N", 0.1667, 0.6667, 0.4855], ["N", 0.3333, 1.0, 0.4855], ["N", 0.1667, 0.1667, 0.4855], ["N", 0.3333, 0.5, 0.4855], ["N", 0.5, 0.8333, 0.4855], ["N", 0.5, 0.3333, 0.4855], ["N", 0.6667, 0.6667, 0.4855], ["N", 0.8333, 1.0, 0.4855], ["N", 0.6667, 0.1667, 0.4855], ["N", 0.8333, 0.5, 0.4855], ["N", 0.0, 0.8333, 0.4855], ["N", 1.0, 0.3333, 0.4855], ["Ga", 0.1667, 0.6667, 0.4428], ["Ga", 0.3333, 1.0, 0.4428], ["Ga", 0.1667, 0.1667, 0.4428], ["Ga", 0.3333, 0.5, 0.4428], ["Ga", 0.5, 0.8333, 0.4428], ["Ga", 0.5, 0.3333, 0.4428], ["Ga", 0.6667, 0.6667, 0.4428], ["Ga", 0.8333, 1.0, 0.4428], ["Ga", 0.6667, 0.1667, 0.4428], ["Ga", 0.8333, 0.5, 0.4428], ["Ga", 0.0, 0.8333, 0.4428], ["Ga", 1.0, 0.3333, 0.4428], ["N", 0.0, 0.5, 0.4288], ["N", 0.1667, 0.8333, 0.4288], ["N", 0.0, 0.0, 0.4288], ["N", 0.1667, 0.3333, 0.4288], ["N", 0.3333, 0.6667, 0.4288], ["N", 0.3333, 0.1667, 0.4288], ["N", 0.5, 0.5, 0.4288], ["N", 0.6667, 0.8333, 0.4288], ["N", 0.5, 0.0, 0.4288], ["N", 0.6667, 0.3333, 0.4288], ["N", 0.8333, 0.6667, 0.4288], ["N", 0.8333, 0.1667, 0.4288], ["Ga", 0.0, 0.5, 0.386], ["Ga", 0.1667, 0.8333, 0.386], ["Ga", 0.0, 0.0, 0.386], ["Ga", 0.1667, 0.3333, 0.386], ["Ga", 0.3333, 0.6667, 0.386], ["Ga", 0.3333, 0.1667, 0.386], ["Ga", 0.5, 0.5, 0.386], ["Ga", 0.6667, 0.8333, 0.386], ["Ga", 0.5, 0.0, 0.386], ["Ga", 0.6667, 0.3333, 0.386], ["Ga", 0.8333, 0.6667, 0.386], ["Ga", 0.8333, 0.1667, 0.386], ["N", 0.1667, 0.6667, 0.3721], ["N", 0.3333, 1.0, 0.3721], ["N", 0.1667, 0.1667, 0.3721], ["N", 0.3333, 0.5, 0.3721], ["N", 0.5, 0.8333, 0.3721], ["N", 0.5, 0.3333, 0.3721], ["N", 0.6667, 0.6667, 0.3721], ["N", 0.8333, 1.0, 0.3721], ["N", 0.6667, 0.1667, 0.3721], ["N", 0.8333, 0.5, 0.3721], ["N", 0.0, 0.8333, 0.3721], ["N", 1.0, 0.3333, 0.3721], ["H", 0.3333, 1.0, 0.3498], ["H", 0.1667, 0.1667, 0.3498], ["H", 0.3333, 0.5, 0.3498], ["H", 0.5, 0.8333, 0.3498], ["H", 0.6667, 0.6667, 0.3498], ["H", 0.6667, 0.1667, 0.3498], ["H", 0.8333, 0.5, 0.3498], ["H", 0.0, 0.8333, 0.3498], ["H", 1.0, 0.3333, 0.3498], ["Ga", 0.9995, 0.4954, 0.9988], ["Ga", 0.1672, 0.8285, 0.0003], ["Ga", 0.9996, 0.0046, 0.0023], ["Ga", 0.1686, 0.3342, 0.0002], ["Ga", 0.3314, 0.6603, 0.9999], ["Ga", 0.3361, 0.1708, 0.9995], ["Ga", 0.5034, 0.4995, 0.0001], ["Ga", 0.6659, 0.835, 0.0022], ["Ga", 0.4963, 0.9969, 0.9979], ["Ga", 0.6652, 0.3299, 0.9976], ["Ga", 0.8365, 0.6708, 0.9999], ["Ga", 0.834, 0.1657, 0.0014], ["N", 0.1654, 0.6617, 0.0143], ["N", 0.3317, 0.0006, 0.0128], ["N", 0.1699, 0.1682, 0.0144], ["N", 0.3377, 0.499, 0.0142], ["N", 0.4963, 0.8311, 0.0135], ["N", 0.5027, 0.3337, 0.0141], ["N", 0.6686, 0.6677, 0.014], ["N", 0.8316, 0.9995, 0.0158], ["N", 0.6637, 0.1635, 0.013], ["N", 0.8323, 0.5, 0.0121], ["N", 0.0032, 0.8366, 0.0137], ["N", 0.0008, 0.3307, 0.0147], ["Ga", 0.1663, 0.6652, 0.0566], ["Ga", 0.3334, 0.0003, 0.056], ["Ga", 0.1679, 0.1674, 0.0568], ["Ga", 0.3341, 0.4999, 0.0567], ["Ga", 0.499, 0.8331, 0.0564], ["Ga", 0.5007, 0.3333, 0.0565], ["Ga", 0.6668, 0.6663, 0.0568], ["Ga", 0.8331, 0.0002, 0.0577], ["Ga", 0.6656, 0.166, 0.056], ["Ga", 0.8331, 0.4992, 0.0557], ["Ga", 0.0007, 0.8335, 0.0567], ["Ga", 0.0005, 0.3332, 0.0568], ["N", 0.0, 0.5, 0.0707], ["N", 0.1667, 0.8333, 0.0707], ["N", 0.0, 0.0, 0.0707], ["N", 0.1667, 0.3333, 0.0707], ["N", 0.3333, 0.6667, 0.0707], ["N", 0.3333, 0.1667, 0.0707], ["N", 0.5, 0.5, 0.0707], ["N", 0.6667, 0.8333, 0.0707], ["N", 0.5, 0.0, 0.0707], ["N", 0.6667, 0.3333, 0.0707], ["N", 0.8333, 0.6667, 0.0707], ["N", 0.8333, 0.1667, 0.0707], ["Ga", 0.0, 0.5, 0.1135], ["Ga", 0.1667, 0.8333, 0.1135], ["Ga", 0.0, 0.0, 0.1135], ["Ga", 0.1667, 0.3333, 0.1135], ["Ga", 0.3333, 0.6667, 0.1135], ["Ga", 0.3333, 0.1667, 0.1135], ["Ga", 0.5, 0.5, 0.1135], ["Ga", 0.6667, 0.8333, 0.1135], ["Ga", 0.5, 0.0, 0.1135], ["Ga", 0.6667, 0.3333, 0.1135], ["Ga", 0.8333, 0.6667, 0.1135], ["Ga", 0.8333, 0.1667, 0.1135], ["N", 0.1667, 0.6667, 0.1275], ["N", 0.3333, 1.0, 0.1275], ["N", 0.1667, 0.1667, 0.1275], ["N", 0.3333, 0.5, 0.1275], ["N", 0.5, 0.8333, 0.1275], ["N", 0.5, 0.3333, 0.1275], ["N", 0.6667, 0.6667, 0.1275], ["N", 0.8333, 1.0, 0.1275], ["N", 0.6667, 0.1667, 0.1275], ["N", 0.8333, 0.5, 0.1275], ["N", 0.0, 0.8333, 0.1275], ["N", 1.0, 0.3333, 0.1275], ["Ga", 0.1667, 0.6667, 0.1702], ["Ga", 0.3333, 1.0, 0.1702], ["Ga", 0.1667, 0.1667, 0.1702], ["Ga", 0.3333, 0.5, 0.1702], ["Ga", 0.5, 0.8333, 0.1702], ["Ga", 0.5, 0.3333, 0.1702], ["Ga", 0.6667, 0.6667, 0.1702], ["Ga", 0.8333, 1.0, 0.1702], ["Ga", 0.6667, 0.1667, 0.1702], ["Ga", 0.8333, 0.5, 0.1702], ["Ga", 0.0, 0.8333, 0.1702], ["Ga", 1.0, 0.3333, 0.1702], ["N", 0.0, 0.5, 0.1842], ["N", 0.1667, 0.8333, 0.1842], ["N", 0.0, 0.0, 0.1842], ["N", 0.1667, 0.3333, 0.1842], ["N", 0.3333, 0.6667, 0.1842], ["N", 0.3333, 0.1667, 0.1842], ["N", 0.5, 0.5, 0.1842], ["N", 0.6667, 0.8333, 0.1842], ["N", 0.5, 0.0, 0.1842], ["N", 0.6667, 0.3333, 0.1842], ["N", 0.8333, 0.6667, 0.1842], ["N", 0.8333, 0.1667, 0.1842], ["Ga", 0.0, 0.5, 0.227], ["Ga", 0.1667, 0.8333, 0.227], ["Ga", 0.0, 0.0, 0.227], ["Ga", 0.1667, 0.3333, 0.227], ["Ga", 0.3333, 0.6667, 0.227], ["Ga", 0.3333, 0.1667, 0.227], ["Ga", 0.5, 0.5, 0.227], ["Ga", 0.6667, 0.8333, 0.227], ["Ga", 0.5, 0.0, 0.227], ["Ga", 0.6667, 0.3333, 0.227], ["Ga", 0.8333, 0.6667, 0.227], ["Ga", 0.8333, 0.1667, 0.227], ["N", 0.1667, 0.6667, 0.241], ["N", 0.3333, 1.0, 0.241], ["N", 0.1667, 0.1667, 0.241], ["N", 0.3333, 0.5, 0.241], ["N", 0.5, 0.8333, 0.241], ["N", 0.5, 0.3333, 0.241], ["N", 0.6667, 0.6667, 0.241], ["N", 0.8333, 1.0, 0.241], ["N", 0.6667, 0.1667, 0.241], ["N", 0.8333, 0.5, 0.241], ["N", 0.0, 0.8333, 0.241], ["N", 1.0, 0.3333, 0.241], ["H", 0.3333, 1.0, 0.2632], ["H", 0.1667, 0.1667, 0.2632], ["H", 0.3333, 0.5, 0.2632], ["H", 0.5, 0.8333, 0.2632], ["H", 0.6667, 0.6667, 0.2632], ["H", 0.6667, 0.1667, 0.2632], ["H", 0.8333, 0.5, 0.2632], ["H", 0.0, 0.8333, 0.2632], ["H", 1.0, 0.3333, 0.2632], ["Ga", 0.6802, 0.6887, 0.9439], ["Al", 0.3184, 0.3606, 0.6675], ["O", 0.6659, 0.1454, 0.7526], ["Ga", 0.1674, 0.6709, 0.6721], ["O", 0.4349, 0.5342, 0.7449], ["O", 0.8581, 0.188, 0.6533], ["Al", 0.241, 0.2216, 0.8264], ["Ga", 0.515, 0.1661, 0.7398], ["O", 0.0376, 0.3277, 0.9173], ["O", 0.5492, 0.5093, 0.9595], ["O", 0.6019, 0.8584, 0.8638], ["O", 0.462, 0.7981, 0.7092], ["O", 0.3373, 0.7551, 0.7662], ["Ga", 0.9769, 0.8144, 0.67], ["Ga", 0.2191, 0.0509, 0.8958], ["O", 0.1573, 0.6098, 0.9158], ["Al", 0.696, 0.1725, 0.6759], ["Ga", 0.2843, 0.7665, 0.9397], ["O", 0.8196, 0.1441, 0.9609], ["O", 0.7894, 0.7057, 0.8614], ["O", 0.6214, 0.6844, 0.7068], ["Al", 0.4925, 0.2404, 0.8782], ["Ga", 0.092, 0.8697, 0.7895], ["O", 0.6349, 0.7929, 0.6525], ["O", 0.992, 0.4548, 0.9602], ["O", 0.3751, 0.3478, 0.8022], ["O", 0.7765, 0.6531, 0.7484], ["O", 0.6126, 0.6703, 0.9074], ["O", 0.299, 0.4682, 0.9055], ["O", 0.1691, 0.1867, 0.9025], ["O", 0.9169, 0.22, 0.7633], ["O", 0.1274, 0.9097, 0.8682], ["Ga", 0.1917, 0.2728, 0.7171], ["O", 0.3454, 0.284, 0.7], ["Al", 0.9973, 0.5678, 0.9012], ["O", 0.0771, 0.5143, 0.806], ["Al", 0.0165, 0.3293, 0.6736], ["O", 0.3373, 0.7184, 0.6527], ["O", 0.8441, 0.9301, 0.912], ["O", 0.1561, 0.3178, 0.65], ["Ga", 0.1394, 0.6449, 0.8361], ["O", 0.8551, 0.4272, 0.767], ["Al", 0.0168, 0.8069, 0.9401], ["O", 0.2939, 0.6511, 0.854], ["Ga", 0.6599, 0.8578, 0.7202], ["O", 0.1218, 0.7943, 0.6527], ["O", 0.1907, 0.0444, 0.8111], ["Ga", 0.8735, 0.3026, 0.9372], ["Al", 0.8207, 0.8603, 0.8129], ["O", 0.0022, 0.6118, 0.8624], ["O", 0.0283, 0.9478, 0.7603], ["O", 0.308, 0.6323, 0.9599], ["O", 0.8112, 0.6731, 0.6527], ["O", 0.1794, 0.4925, 0.7543], ["Ga", 0.0246, 0.114, 0.773], ["O", 0.7019, 0.1273, 0.9117], ["O", 0.8571, 0.9236, 0.7157], ["Al", 0.3406, 0.5261, 0.8398], ["Al", 0.5108, 0.3406, 0.9433], ["Al", 0.4704, 0.5122, 0.8953], ["O", 0.5512, 0.0156, 0.6528], ["O", 0.373, 0.2347, 0.6512], ["Al", 0.1332, 0.3146, 0.887], ["O", 0.9919, 0.0432, 0.963], ["O", 0.8493, 0.4023, 0.9052], ["Ga", 0.7394, 0.8409, 0.8802], ["Ga", 0.3045, 0.4344, 0.7742], ["O", 0.3373, 0.178, 0.8563], ["Ga", 0.5789, 0.1016, 0.826], ["Al", 0.9178, 0.8211, 0.7333], ["Ga", 0.6513, 0.6008, 0.8327], ["O", 0.6366, 0.305, 0.9577], ["O", 0.4255, 0.9741, 0.8507], ["O", 0.5058, 0.1814, 0.8035], ["Al", 0.8844, 0.0353, 0.6846], ["O", 0.8473, 0.0002, 0.7906], ["Ga", 0.5167, 0.8491, 0.6693], ["O", 0.1389, 0.7782, 0.9607], ["Al", 0.9635, 0.7504, 0.8701], ["Ga", 0.342, 0.8487, 0.7313], ["Ga", 0.9166, 0.1345, 0.8335], ["Ga", 0.2702, 0.9803, 0.838], ["Al", 0.1579, 0.6228, 0.7726], ["O", 0.7102, 0.0108, 0.6925], ["O", 0.2029, 0.6828, 0.7116], ["O", 0.6884, 0.8454, 0.9617], ["O", 0.3653, 0.5839, 0.803], ["Ga", 0.4308, 0.8266, 0.8698], ["O", 0.0037, 0.7859, 0.7064], ["O", 0.4695, 0.5071, 0.6509], ["O", 0.5611, 0.1801, 0.7004], ["O", 0.6433, 0.734, 0.8095], ["O", 0.5128, 0.3775, 0.904], ["Ga", 0.5022, 0.7715, 0.7891], ["O", 0.6525, 0.2929, 0.6533], ["O", 0.8522, 0.7181, 0.9595], ["Al", 0.5274, 0.3372, 0.7916], ["O", 0.5464, 0.345, 0.7528], ["O", 0.6371, 0.239, 0.8602], ["Ga", 0.8467, 0.5948, 0.7787], ["O", 0.3448, 0.2157, 0.9593], ["O", 0.4916, 0.5334, 0.8561], ["O", 0.447, 0.9542, 0.959], ["O", 0.1906, 0.8086, 0.817], ["O", 0.188, 0.3406, 0.9604], ["O", 0.9475, 0.247, 0.8661], ["O", 0.9634, 0.9716, 0.6566], ["O", 0.8598, 0.3107, 0.6984], ["Ga", 0.8319, 0.2921, 0.737], ["O", 0.1381, 0.9782, 0.9312], ["Ga", 0.7888, 0.2488, 0.8802], ["Al", 0.1852, 0.4761, 0.9362], ["O", 0.7968, 0.1962, 0.8155], ["O", 0.19, 0.2519, 0.7561], ["Ga", 0.3137, 0.5886, 0.7228], ["O", 0.0451, 0.4951, 0.6555], ["O", 0.9079, 0.7631, 0.8062], ["O", 0.8689, 0.9587, 0.8462], ["O", 0.2379, 0.4453, 0.6958], ["O", 0.0214, 0.1957, 0.6979], ["O", 0.6138, 0.4605, 0.6932], ["Ga", 0.1625, 0.1678, 0.9436], ["Al", 0.7171, 0.0452, 0.777], ["Al", 0.5155, 0.286, 0.6787], ["O", 0.4022, 0.8564, 0.908], ["O", 0.6804, 0.4909, 0.8059], ["Ga", 0.9243, 0.3472, 0.7931], ["O", 0.9622, 0.7064, 0.9081], ["O", 0.2222, 0.3524, 0.8515], ["O", 0.4145, 0.112, 0.9058], ["Al", 0.8299, 0.9999, 0.9446], ["O", 0.0489, 0.7, 0.7686], ["O", 0.079, 0.2047, 0.8103], ["Ga", 0.6386, 0.6231, 0.6709], ["Ga", 0.5937, 0.5225, 0.7302], ["Ga", 0.5177, 0.0371, 0.9231], ["O", 0.3481, 0.0057, 0.7411], ["O", 0.5793, 0.9587, 0.8041], ["O", 0.6289, 0.8756, 0.7582]]}, "definitions": "The barrier for holes is the channel's valence edge less the insulator's, and that for electrons is the insulator's conduction edge less the channel's. By our own rule, the glass's valence edge passes over one filled level for every 20 anions, which in oxides usually puts it 0.2 to 0.7 eV under the highest, and with nitrogen can put it further. Its conduction edge passes over up to as many empty levels that are spread over fewer than ten atoms.", "run_times": ["r²SCAN and HSE06 on the channel's crystal (4 atoms): 11 s on 16 vCPUs (Intel Xeon).", "melt, quench and vibrations of the glass with PET-MAD, 6 runs (125 atoms): 1,431 to 3,516 s each on 4 vCPUs (AMD EPYC, Intel Xeon).", "r²SCAN relaxation of the glass in the DFT code, 6 runs (125 atoms): 185 to 654 s each on 16 vCPUs (AMD EPYC, Intel Xeon).", "levels of the glass in the DFT code, once with HSE06 and twice with dielectric-dependent PBE0, 6 runs (125 atoms): 289 to 630 s each on 16 vCPUs (AMD EPYC, Intel Xeon).", "melt and quench of the insulator on the channel with PET-MAD, 10 runs (307 atoms): 743 to 2,523 s each on 16 vCPUs (AMD EPYC, Intel Xeon).", "r²SCAN relaxation of the stack in the DFT code, 10 runs (397 atoms): 287 to 835 s each on 16 vCPUs (AMD EPYC, Intel Xeon)."]}